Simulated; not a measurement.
{"material": "amorphous SiO₂/largely crystalline HfO₂ with an oxide layer of 75% Sc and 25% P", "family": "dipole layers between amorphous silica and largely crystalline hafnia", "design": {"dopant": "P", "codopant": "Sc", "share": 75}, "added_cations_1e14_per_cm2": {"P": 1.81, "Sc": 5.44}, "method": "Learned potentials made this structure. NEP89 quenched the two films, and PET-MAD relaxed them, and then, with every mass set to 25 u, melted the middle of the stack at 5000 K, held it at 3200 K for 4.5 ps, cooled it to 1400 K in 9 ps and then to 100 K, and relaxed it. r²SCAN at 500 eV (PAW, Γ point, dipole correction) then relaxed it for up to 12 steps, towards 0.12 eV/Å. Atoms tagged 0 stayed where the potentials put them, and those tagged 2 moved as one body. The undoped stacks' and crystalline oxides' values were calculated beforehand in the DFT code, with the same PAW files. A threshold shift is the vacuum step of a blank, which is the same stack with a layer of HfO₂, less this stack's. In trials with P alone, no chain of bonds joined the silica to the hafnia in 3 of 16 cells. The shift of such a cell is that of two separate faces with the oxide between them, and not of a bonded gate stack.", "check_against_measurements": "This method missed its check: for six elements, differences between mean shifts were 0.32 V off, where 0.25 was allowed and predicting no change gives 0.44. That supports a large change's direction, and not its size. The other quantities are unchecked. No measured shift was compared for P. Measured with Sc alone, in other stacks: −0.05 V for a whole film of its oxide, with fixed charge taken out (Adachi et al., ECS Transactions 11(4), 157, 2007).", "limits": "There is no silicon channel, gate metal or fixed charge, and the layer was put at the interface by hand. The potentials have no explicit long-range electrostatics. PET-MAD's energies favour large dipoles more than r²SCAN's do, so it probably exaggerates differences between layers. The slab's free faces can set its gap. The melt's height is fixed by an assumed volume for each oxide, which the added thickness mostly repeats.", "note": "This is one small glass. Its step scatters from glass to glass by 0.6 to 1.2 V, depending on the layer, so only the mean of many is a prediction. A state's shares are as the DFT code divides it among the atoms, and another division would give other shares.", "zero_of_the_shifts": "The blank only adds HfO₂ to HfO₂, which should shift nothing, yet its vacuum step lies 0.26 ± 0.05 V from that of the stack with no layer, for an unknown cause. So the zero of these shifts is unsure by about that much, and those from the blank were mostly more negative than the measured ones. This layer's mean shift is negative from the blank and positive from the stack with no layer, so the calculation doesn't show which way it moves a threshold.", "threshold_shift_of_all_cells_V": {"mean": -0.219, "standard_error": 0.077, "cells": 128, "mean_from_the_stack_with_no_layer": 0.046}, "r2SCAN": {"vacuum_step_hafnia_less_silica_eV": -1.071, "slab_gap_eV": 4.318, "highest_filled_state_shares": {"Si": 0.0, "O": 0.95, "Hf": 0.05, "Sc": 0.0, "P": 0.0}, "lowest_empty_state_shares": {"Si": 0.01, "O": 0.37, "Hf": 0.5, "Sc": 0.12, "P": 0.0}, "threshold_shift_V": -0.409, "largest_force_left_eV_per_angstrom": 0.091, "dopants": {"P": {"effective_coordination_number": 3.94, "oxygen_bond_angstrom": 1.538, "share_of_its_oxygens_on_Si": 0.25, "share_of_its_oxygens_on_Hf": 0.62}, "Sc": {"effective_coordination_number": 4.99, "oxygen_bond_angstrom": 2.072, "share_of_its_oxygens_on_Si": 0.29, "share_of_its_oxygens_on_Hf": 0.71}}, "Si_O_Si_bridges": 42, "oxygens_on_one_Si": 12, "O_O_bonds": 0}, "structure_from_the_learned_potentials": {"cell_angstrom": [10.5, 10.5, 29.0], "elements": "Si O Si O O O O O O Si O O Si O O O Si O O O Si O O O Si O O O O O Si O Si Si Si Si Si Si O O O O O Si Si O O O Si O O Si O Si Si O O Si O Si O O O O Si O O O O O Si O O Hf O O O O O O O O Hf Hf O Hf O O Hf O O O O O O O O O Hf Hf Hf Hf Hf Hf Hf O Hf O O O O O Hf Hf Hf Hf O O O Hf O O O Hf O O O Hf O O O O O Hf Hf O O O O Hf O Hf O O O Sc O Sc O O P P O Sc O O O Sc O O Sc O O Sc O O", "tags": "0010100110000100011111110000010100001110001101101101011001100100011011102112212211121121212121122212121112211112112122112222112222121221121212211111111111111111111111", "positions_angstrom": [[4.132, 8.754, 5.977], [2.688, 8.373, 5.275], [0.997, 0.16, 11.68], [7.721, 10.191, 6.338], [7.402, 1.532, 12.854], [3.812, 10.216, 6.585], [1.936, 1.716, 6.095], [4.283, 2.187, 10.353], [4.015, 8.519, 12.436], [5.612, 3.394, 6.689], [0.353, 2.418, 8.185], [10.269, 0.332, 6.691], [8.254, 7.881, 8.512], [9.612, 3.071, 10.316], [8.756, 3.938, 7.947], [3.432, 5.638, 8.395], [9.342, 2.672, 8.778], [1.842, 2.959, 10.228], [3.119, 6.059, 11.877], [5.56, 4.301, 10.878], [4.075, 7.278, 11.362], [7.405, 4.889, 12.647], [5.594, 10.487, 11.75], [1.366, 6.382, 10.075], [0.407, 1.832, 6.647], [3.043, 1.366, 8.364], [9.001, 9.326, 8.495], [4.945, 4.82, 6.265], [0.233, 7.231, 5.596], [10.411, 9.615, 10.991], [9.237, 6.753, 6.035], [3.548, 7.792, 9.915], [8.638, 3.799, 6.32], [2.546, 6.866, 9.02], [3.883, 5.871, 6.84], [1.753, 7.31, 6.122], [1.476, 5.993, 11.692], [6.945, 0.89, 11.46], [2.236, 0.404, 10.648], [9.83, 2.774, 5.819], [2.514, 5.866, 5.945], [5.71, 3.415, 8.293], [8.524, 3.387, 17.738], [9.214, 2.922, 16.308], [7.04, 8.724, 6.119], [5.216, 5.495, 13.579], [1.493, 9.907, 12.992], [8.46, 1.379, 8.3], [5.58, 3.027, 9.897], [0.435, 1.682, 12.022], [4.424, 7.41, 6.865], [8.92, 8.991, 11.076], [5.634, 8.903, 5.315], [5.995, 5.336, 12.056], [0.523, 3.087, 11.159], [9.16, 6.843, 7.658], [8.917, 5.226, 5.607], [2.822, 1.72, 9.901], [8.385, 7.722, 10.146], [3.354, 1.25, 6.796], [6.888, 8.104, 7.64], [0.951, 7.042, 12.817], [7.098, 3.296, 6.023], [4.581, 2.198, 6.284], [8.854, 0.055, 7.45], [5.18, 10.261, 14.341], [6.782, 2.01, 10.311], [1.863, 7.658, 7.742], [7.955, 10.254, 10.925], [5.602, 6.746, 11.312], [5.215, 9.475, 12.934], [8.114, 7.74, 5.372], [9.13, 1.467, 23.671], [3.884, 10.305, 19.372], [10.424, 4.975, 19.765], [6.322, 1.464, 23.721], [9.131, 4.969, 23.668], [8.29, 1.397, 20.0], [1.392, 3.215, 21.909], [3.887, 8.465, 23.672], [2.89, 2.344, 17.762], [3.126, 8.108, 15.096], [1.308, 8.445, 14.264], [10.426, 10.214, 23.298], [10.358, 8.479, 19.972], [9.289, 3.274, 19.638], [3.882, 1.472, 23.667], [7.863, 4.957, 19.975], [7.759, 1.466, 22.198], [7.81, 8.37, 19.988], [3.923, 6.714, 21.712], [0.46, 2.341, 19.206], [9.137, 8.467, 23.671], [5.535, 6.303, 18.73], [8.031, 6.568, 17.736], [3.879, 4.969, 23.672], [6.32, 4.965, 23.722], [3.916, 3.222, 21.712], [4.774, 6.559, 15.274], [5.176, 6.716, 23.298], [8.986, 10.052, 19.505], [2.51, 4.967, 22.196], [2.194, 3.242, 19.359], [9.455, 6.393, 16.161], [9.291, 6.566, 19.594], [6.642, 3.216, 21.908], [10.428, 6.716, 23.293], [5.076, 8.646, 19.439], [5.476, 8.136, 16.433], [2.853, 1.398, 20.123], [2.876, 5.07, 20.078], [9.168, 3.214, 21.714], [3.866, 6.772, 19.626], [1.16, 8.533, 18.504], [7.758, 4.966, 22.197], [6.574, 8.118, 18.174], [9.17, 10.214, 21.714], [1.072, 4.966, 23.719], [3.234, 1.004, 15.704], [1.576, 1.108, 16.784], [1.071, 1.465, 23.725], [6.328, 8.467, 23.723], [6.645, 10.215, 21.906], [5.171, 3.216, 23.296], [3.397, 5.379, 16.1], [6.048, 2.685, 15.274], [6.646, 6.717, 21.911], [5.178, 10.214, 23.296], [1.395, 10.216, 21.909], [3.921, 10.212, 21.715], [7.991, 9.562, 17.716], [9.171, 6.717, 21.711], [6.152, 5.407, 16.102], [2.514, 8.467, 22.198], [2.508, 1.466, 22.198], [5.013, 0.328, 17.748], [10.493, 10.246, 18.035], [1.398, 6.718, 21.904], [2.528, 6.908, 17.846], [10.422, 3.214, 23.298], [2.6, 9.886, 17.803], [7.763, 8.466, 22.199], [1.078, 8.464, 23.721], [2.62, 8.484, 19.995], [6.369, 8.286, 13.293], [9.407, 9.994, 16.173], [8.891, 4.346, 15.466], [4.719, 2.223, 16.902], [1.688, 4.547, 17.761], [8.776, 8.352, 12.635], [2.108, 5.674, 16.894], [7.818, 8.278, 13.85], [10.07, 8.107, 15.38], [6.934, 4.398, 14.538], [10.394, 7.088, 17.867], [8.55, 1.489, 15.798], [5.406, 3.374, 18.251], [6.682, 4.739, 18.11], [1.018, 6.0, 15.862], [0.759, 4.522, 11.912], [6.9, 1.046, 14.632], [7.954, 6.991, 14.655], [0.272, 2.556, 16.335], [4.065, 9.744, 16.082], [0.806, 10.199, 15.528], [7.962, 9.571, 14.672]]}, "structure_after_r2SCAN": {"cell_angstrom": [10.5, 10.5, 29.0], "elements": "Si O Si O O O O O O Si O O Si O O O Si O O O Si O O O Si O O O O O Si O Si Si Si Si Si Si O O O O O Si Si O O O Si O O Si O Si Si O O Si O Si O O O O Si O O O O O Si O O Hf O O O O O O O O Hf Hf O Hf O O Hf O O O O O O O O O Hf Hf Hf Hf Hf Hf Hf O Hf O O O O O Hf Hf Hf Hf O O O Hf O O O Hf O O O Hf O O O O O Hf Hf O O O O Hf O Hf O O O Sc O Sc O O P P O Sc O O O Sc O O Sc O O Sc O O", "tags": "0010100110000100011111110000010100001110001101101101011001100100011011102112212211121121212121122212121112211112112122112222112222121221121212211111111111111111111111", "positions_angstrom": [[4.132, 8.754, 5.977], [2.688, 8.373, 5.275], [1.061, 0.094, 11.634], [7.721, 10.191, 6.338], [7.429, 1.568, 12.775], [3.812, 10.216, 6.585], [1.936, 1.716, 6.095], [4.326, 2.148, 10.358], [4.1, 8.476, 12.382], [5.612, 3.394, 6.689], [0.353, 2.418, 8.185], [10.269, 0.332, 6.691], [8.254, 7.881, 8.512], [9.633, 3.047, 10.318], [8.756, 3.938, 7.947], [3.432, 5.638, 8.395], [9.342, 2.672, 8.778], [1.869, 2.91, 10.224], [3.167, 6.02, 11.81], [5.586, 4.27, 10.836], [4.111, 7.248, 11.299], [7.511, 4.924, 12.475], [5.69, 10.426, 11.636], [1.374, 6.344, 10.054], [0.407, 1.832, 6.647], [3.043, 1.366, 8.364], [9.001, 9.326, 8.495], [4.945, 4.82, 6.265], [0.233, 7.231, 5.596], [10.512, 9.56, 10.885], [9.237, 6.753, 6.035], [3.541, 7.809, 9.89], [8.638, 3.799, 6.32], [2.546, 6.866, 9.02], [3.883, 5.871, 6.84], [1.753, 7.31, 6.122], [1.516, 5.934, 11.658], [7.016, 0.875, 11.393], [2.322, 0.357, 10.646], [9.83, 2.774, 5.819], [2.514, 5.866, 5.945], [5.71, 3.415, 8.293], [8.708, 3.348, 17.49], [9.385, 2.871, 16.058], [7.04, 8.724, 6.119], [5.324, 5.478, 13.45], [1.54, 9.813, 12.933], [8.46, 1.379, 8.3], [5.605, 2.993, 9.875], [0.468, 1.604, 11.983], [4.424, 7.41, 6.865], [9.012, 8.977, 11.018], [5.634, 8.903, 5.315], [6.077, 5.348, 11.933], [0.551, 3.029, 11.152], [9.16, 6.843, 7.658], [8.917, 5.226, 5.607], [2.866, 1.687, 9.908], [8.395, 7.714, 10.134], [3.354, 1.25, 6.796], [6.888, 8.104, 7.64], [1.002, 6.981, 12.773], [7.098, 3.296, 6.023], [4.581, 2.198, 6.284], [8.854, 0.055, 7.45], [5.302, 10.21, 14.229], [6.823, 1.982, 10.24], [1.863, 7.658, 7.742], [8.09, 10.277, 10.921], [5.638, 6.73, 11.17], [5.326, 9.421, 12.828], [8.114, 7.74, 5.372], [9.291, 1.358, 23.439], [4.023, 10.25, 19.201], [10.63, 4.767, 19.604], [6.482, 1.356, 23.489], [9.292, 4.86, 23.437], [8.418, 1.281, 19.78], [1.552, 3.107, 21.678], [4.048, 8.356, 23.44], [3.0, 2.442, 17.558], [3.274, 8.043, 15.0], [1.426, 8.354, 14.218], [10.586, 10.105, 23.066], [10.513, 8.345, 19.764], [9.394, 3.109, 19.396], [4.043, 1.363, 23.435], [8.06, 4.839, 19.739], [7.92, 1.357, 21.966], [7.968, 8.237, 19.782], [4.084, 6.606, 21.48], [0.531, 2.18, 18.82], [9.298, 8.358, 23.44], [5.71, 6.204, 18.546], [8.229, 6.48, 17.537], [4.04, 4.86, 23.441], [6.481, 4.856, 23.49], [4.077, 3.114, 21.48], [4.912, 6.503, 15.159], [5.336, 6.607, 23.066], [9.133, 9.924, 19.303], [2.671, 4.858, 21.964], [2.179, 3.24, 19.136], [9.608, 6.315, 15.972], [9.514, 6.394, 19.391], [6.802, 3.107, 21.676], [10.589, 6.607, 23.062], [5.205, 8.561, 19.199], [5.634, 8.073, 16.279], [2.929, 1.346, 19.875], [3.014, 4.994, 19.831], [9.328, 3.106, 21.482], [4.026, 6.691, 19.4], [1.307, 8.445, 18.3], [7.919, 4.857, 21.966], [6.742, 8.005, 18.005], [9.331, 10.106, 21.482], [1.233, 4.858, 23.487], [3.363, 0.959, 15.586], [1.716, 1.088, 16.666], [1.232, 1.356, 23.493], [6.489, 8.358, 23.492], [6.806, 10.106, 21.674], [5.332, 3.107, 23.064], [3.545, 5.257, 15.94], [6.158, 2.647, 15.149], [6.807, 6.608, 21.679], [5.339, 10.105, 23.064], [1.556, 10.108, 21.678], [4.082, 10.104, 21.483], [8.122, 9.486, 17.534], [9.332, 6.608, 21.48], [6.298, 5.328, 15.932], [2.675, 8.358, 21.966], [2.668, 1.358, 21.967], [5.125, 0.314, 17.597], [10.62, 10.141, 17.879], [1.558, 6.609, 21.672], [2.722, 6.849, 17.623], [10.582, 3.106, 23.066], [2.737, 9.836, 17.649], [7.924, 8.357, 21.967], [1.239, 8.356, 23.489], [2.761, 8.386, 19.788], [6.493, 8.239, 13.141], [9.536, 9.961, 16.021], [9.044, 4.287, 15.219], [4.83, 2.217, 16.749], [1.67, 4.557, 17.504], [8.918, 8.326, 12.564], [2.242, 5.641, 16.667], [7.925, 8.236, 13.743], [10.144, 8.074, 15.272], [7.06, 4.333, 14.35], [10.613, 6.913, 17.693], [8.69, 1.438, 15.614], [5.656, 3.251, 18.116], [6.861, 4.65, 17.894], [1.224, 6.079, 15.59], [0.809, 4.463, 11.904], [6.985, 0.994, 14.54], [8.056, 6.943, 14.534], [0.438, 2.492, 16.031], [4.191, 9.691, 15.97], [0.979, 10.094, 15.466], [8.046, 9.528, 14.563]]}, "run_times": ["melt and quench of 2 cells with the learned potential PET-MAD, 64 runs (166 atoms): 2,189 to 5,757 s each on 4 vCPUs (AMD EPYC, Intel Xeon).", "r²SCAN relaxation, 128 runs (166 atoms): 149 to 872 s each on 16 vCPUs (AMD EPYC, Intel Xeon).", "HSE06 single point, 4 runs (166 atoms): 520 to 951 s each on 16 vCPUs (AMD EPYC, Intel Xeon)."]}